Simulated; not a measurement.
{"series": "Si3H8* → SiH3SiH2* + SiH3* on NbSi₂(10-12)", "what_changes": "the layer that covers the face", "about": "These values are gathered from the members' own records, and the series may have further members that aren't given here. A pair of members is compared in the methods that have both. The methods disagree on it if two put it in opposite orders, each by more than any stated margin, and it's otherwise too close to tell if one is within that margin. Signs are counted likewise. A percentage is null where the mean size is within the margin. Agreement between methods doesn't show that they're right.", "quantities": [{"quantity": "the top above the free molecule, in eV", "methods_and_checks": ["Plane-wave PAW DFT. rev-vdW-DF2 made the structures and vibrations, from starts that learned potentials proposed, and r²SCAN+rVV10, optB88-vdW and RPBE are single points on those structures. optB88-vdW is close kin to rev-vdW-DF2, so their agreement shows little. RPBE has no dispersion, so it binds large fragments too weakly, to the slab and to each other. A star marks what is adsorbed. Energies are electronic, with no zero-point energy unless they say so. PET-MAD ran with D3 dispersion. A covered cell keeps its whole layer, and no barrier to getting through that is counted. Against 15 barriers of small molecules on Ru, Rh, Ir and NiAl, derived from measurements (three are those of functionals that match molecular beams, one of them RPBE), the mean absolute error was 0.41 eV (46% of the mean size) in rev-vdW-DF2, 0.50 (55%) in r²SCAN+rVV10, 0.35 (39%) in optB88-vdW and 0.16 (18%) in RPBE. On average rev-vdW-DF2 put the 7 from the gas 0.56 eV (77%) too low, the 5 splittings on the surface 0.29 eV (31%) too low and the 3 recombinations 0.28 eV (22%) too high. In rev-vdW-DF2, 29 differences between them of over 0.2 eV (0.87 on average) were 58% off, and 86% had the right sign. So rev-vdW-DF2 missed our pass mark (0.2 eV and 25%, with differences under 50% off and 85% right in sign). RPBE met it. Trends between faces are barely tested. No measured case had a halogen, a precursor or a large ligand, or was on Mo or a silicide. That check is of clean faces. Among spectators only two values were checked, water's binding among O on Ru and CO's barrier to burning among O on Rh (with 0.44 of a layer, against the measured 0.5), and the mean absolute error was 0.18 eV (20% of the mean size) in rev-vdW-DF2, 0.33 (37%) in r²SCAN+rVV10, 0.18 (21%) in optB88-vdW and 0.27 (30%) in RPBE. These are too few for a pass."], "members": [{"member": "none", "note": "In DFT a rough band between a minimum of the reactants and one of the products showed no saddle above both, so the top is the highest minimum on it.", "rev-vdW-DF2": -1.53, "r²SCAN+rVV10": -1.59, "optB88-vdW": -1.12, "RPBE": -0.15}, {"member": "N(CH3)2*, 6 in the cell, or 3.9 a nm²", "note": "On the lowest proposed path DFT couldn't converge this step's saddle, so the barrier is only an estimate, which may be too high or too low. Its own record lists doubts. ", "r²SCAN+rVV10": 0.06, "optB88-vdW": 0.63, "RPBE": 2.37}, {"member": "I*, 8 in the cell, or 5.2 a nm²", "note": "The reactants are still whole on both sides of this saddle, so it only changes how they're bound. Its own record lists doubts.", "rev-vdW-DF2": 0.35, "r²SCAN+rVV10": 0.41, "optB88-vdW": 0.36, "RPBE": 1.87}, {"member": "Br*, 10 in the cell, or 6.5 a nm²", "note": "On the lowest proposed path DFT couldn't converge this step's saddle, so the barrier is only an estimate, which may be too high or too low. Its own record lists doubts. ", "rev-vdW-DF2": 1.7, "r²SCAN+rVV10": 1.94, "optB88-vdW": 1.95, "RPBE": 3.8}, {"member": "CH3*, 12 in the cell, or 7.8 a nm²", "note": "Its own record lists doubts. ", "rev-vdW-DF2": 0.68, "r²SCAN+rVV10": 0.77, "optB88-vdW": 0.83, "RPBE": 2.24}, {"member": "CH3O*, 12 in the cell, or 7.8 a nm²", "note": "On the lowest proposed path DFT couldn't converge this step's saddle, so the barrier is only an estimate, which may be too high or too low. Its own record lists doubts.", "rev-vdW-DF2": 2.27, "r²SCAN+rVV10": 2.45, "optB88-vdW": 2.06}, {"member": "Cl*, 14 in the cell, or 9.1 a nm²", "note": "On the lowest proposed path DFT couldn't converge this step's saddle, so the barrier is only an estimate, which may be too high or too low. Its own record lists doubts. ", "rev-vdW-DF2": 1.03, "r²SCAN+rVV10": 1.23, "optB88-vdW": 1.25, "RPBE": 2.87}, {"member": "Si*, 21 in the cell, or 13.7 a nm²", "note": "Its own record lists doubts. ", "rev-vdW-DF2": 0.26, "r²SCAN+rVV10": 0.28, "optB88-vdW": 0.23, "RPBE": 1.45}]}]}